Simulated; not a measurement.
{"formula": "SrPtAs", "space_group": "P6_3/mmc", "property": "surface energy and work function", "of": {"face": "(1 0 -1 0)", "termination": "As (out of PtAs), with Pt (out of PtAs) at 1.23 Å and 2 Sr at 2.46 Å beneath it as cut"}, "method": {"name": "r²SCAN on a slab", "program": "dft", "known_error": "In our r²SCAN tests, work functions were 0.2 eV too low on average and up to 0.7 (37 faces of 16 crystals), and five elements' mean surface energies within 21% of measurement; compounds' are untested."}, "notes": ["The surface stress is rough: in our test on one face of a metal, it went from 0.8 to 1.9 N/m with the mesh and the thickness.", "The cut isn't flat, but goes round some atoms.", "The cut breaks 20.8 Sr–As (3.34 Å), 10.4 Sr–Pt (3.34 Å) and 5.2 Pt–As (2.46 Å) bonds per nm², for the two new faces together.", "The slab is bare and stoichiometric. A learned potential (PET-OMat) chose its cut and starting positions, from which r²SCAN relaxed it. A reconstruction may have been missed, and no other thickness was tried.", "The values leave out spin–orbit coupling.", "The remaining notes are on the crystal's structure and ground state.", "A real form can lie above another if it is made at high pressure or temperature. DFT can also misrank two forms, as r²SCAN puts rutile above anatase, and hcp Co above bcc."], "caution": "Some of these results are doubtful; see the notes after them.", "structure": {"cell": {"a": 4.264, "c": 9.022}, "sites": [["Sr", "2a", 0, 0, 0], ["Pt", "2c", "1/3", "2/3", 0.25], ["As", "2d", "1/3", "2/3", 0.75]], "relaxed_in": "r²SCAN", "starting_structure": "a calculated one from the Materials Project", "slab": {"atoms": 24, "thickness_A": 14.8, "surface_cell": {"a": 4.26, "b": 9.02, "gamma": 90.0}}}, "values": {"surface_energy_J_per_m2": 1.05, "work_function_eV": 4.59, "tensile_surface_stress_averaged_over_directions_N_per_m": 0.1, "outer_atoms_move_out_from_slab_middle_A": {"As": -0.2}}, "ground_state": {"method": "r²SCAN", "program": "dft", "energy_above_hull_meV_per_atom": 15, "magnetic_order": "none"}, "notes_on_the_results": {"notes": ["Those differ slightly, which adds to the error of any difference between the runs, and can by itself fail a check.", "The final run, on a finer mesh than the relaxation's, leaves forces of up to 0.12 eV/Å, so the moves are rough.", "Another cut of this face gives 1.14 J/m².", "The remaining notes are on the crystal's structure and ground state.", "The crystal lies 15 meV per atom above another structure of this formula, one from Alexandria in space group I4_1md."]}, "run_times": {"this_property": ["The learned potential PET-OMat, first guess at the structure, which DFT may not use (6 atoms): 9 s on 4 vCPUs (AMD EPYC).", "The learned potential PET-OMat, screening and relaxations of candidate slabs, 3 runs (at most 112 atoms): from 31 s (1 face) to 3.7 min (13 faces) on 16 vCPUs (AMD EPYC), summing to 5.0 min.", "r²SCAN relaxation in a fixed cell, 4 runs (cell with vacuum): from 37 s (24 atoms, 36 k-points, 5 steps) to 75 s (30 atoms, 36 k-points, 6 steps) on 16 vCPUs (AMD EPYC), summing to 3.7 min.", "r²SCAN single point, 4 runs: from 25 s (12 atoms, 832 k-points) to 58 s (30 atoms, 65 k-points, cell with vacuum) on 16 vCPUs (AMD EPYC), summing to 3.0 min.", "r²SCAN single point, 2 runs (6 atoms): 71 s (1,404 k-points) and 1.7 min (1,495 k-points) on 4 vCPUs (AMD EPYC).", "r²SCAN single point (24 atoms, 104 k-points, cell with vacuum): 69 s on 16 vCPUs (AMD EPYC).", "Together these used 3.6 vCPU-hours.", "These runs were for 4 cuts of its faces together."]}}